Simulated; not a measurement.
{"formula": "ZrAg2Zn9", "space_group": "R-3m", "property": "Bader charges", "method": {"name": "r²SCAN, with Bader's analysis of the density", "program": "our DFT code", "known_error": "In our tests on over 100 crystals, our DFT code's and VASP's mean charges of an element differed by 0.01 e in the median, and by about 0.3 e at most, in perchlorates, where our DFT code's match a calculation with all the electrons."}, "notes": ["Sites are numbered by element in the order of the structure's list, and are given only where an element's atoms differ by 0.05 e or more.", "A Bader charge is not an oxidation state: in a salt it's usually smaller, and in an alloy it also counts how the atoms share the space.", "Our own script averages the atoms' charges, and gives any maximum of the density on a bond between two like atoms of a non-metal or metalloid to those atoms.", "Electrons between the atoms, as in an electride, count as an atom's unless the density has a maximum there."], "values": {"mean_charges_e": {"Zr": 1.43, "Ag": -0.15, "Zn": -0.13}, "charges_of_unlike_sites_e": {"Zn1": 0.03, "Zn2": -0.33, "Zn3": -0.08}, "mean_basin_volumes_Å3": {"Zr": 16.6, "Ag": 19.0, "Zn": 14.2}}, "structure": {"cell": {"a": 5.096, "c": 24.375}, "sites": [["Zr", "3a", 0, 0, 0], ["Ag", "6c", 0, 0, 0.1391], ["Zn", "3b", 0, 0, 0.5], ["Zn", "6c", 0, 0, 0.3334], ["Zn", "18h", 0.1644, 0.8356, 0.2486]], "relaxed_in": "r²SCAN", "starting_structure": "a calculated one from the Alexandria database"}, "ground_state": {"method": "r²SCAN", "program": "our DFT code", "energy_above_hull_meV_per_atom": 63, "magnetic_order": "none"}, "run_times": {"this_property": ["Our DFT code, r²SCAN single point with Bader charges (12 atoms, 512 k-points): 72 s on 4 vCPUs (Intel Xeon)."]}}